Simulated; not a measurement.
{"formula": "Fe2P", "space_group": "P-62m", "property": "relaxed structure and ground state", "method": {"name": "optB86b-vdW", "program": "VASP 6.6.1", "in_general": "The crystal is relaxed with density functional theory in VASP, a plane-wave PAW code, using optB86b-vdW, a nonlocal van der Waals functional, with spin. DFT starts from a learned potential's guess (PET-MAD or PET-OMat) where that lies near the starting structure, and from the starting structure too where the guess goes far. A few collinear magnetic orders are tried wherever a moment survives, and the relaxation keeps the starting symmetry unless such an order lowers it. All this is at 0 K, for perfectly ordered crystals, without zero-point energy, spin–orbit coupling or a Hubbard U. VASP gives the energies, forces and stresses, and our own optimiser moves the atoms and the cell, with the stress corrected for the finite cutoff.", "caveats": ["This functional's exchange is a GGA's, which makes a magnetic insulator's gap far too narrow, or closes it. In our test rev-vdW-DF2 gave NiCl₂ 1.0 eV, where HSE06 gave 4.2."]}, "notes": ["This functional's exchange is a GGA's, which makes a magnetic insulator's gap far too narrow, or closes it. In our test rev-vdW-DF2 gave NiCl₂ 1.0 eV, where HSE06 gave 4.2."], "values": {"volume_Å3_per_atom": 10.93, "density_g_per_cm3": 7.22, "band_gap_eV": 0.0, "magnetic_order": "ferromagnetic", "net_spin_moment_μB_per_formula_unit": 2.92, "largest_atomic_spin_moment_μB": 2.15}, "structure": {"cell": {"a": 5.761, "c": 3.424}, "sites": [["Fe", "3f", 0.4098, 0, 0], ["Fe", "3g", 0.7433, 0, 0.5], ["P", "1a", 0, 0, 0], ["P", "2d", "1/3", "2/3", 0.5]], "relaxed_in": "optB86b-vdW", "starting_structure": "a measured one from the Crystallography Open Database", "before_relaxation": {"space_group": "P-62m", "cell": {"a": 5.868, "c": 3.458}, "sites": [["Fe", "3f", 0.404, 0, 0], ["Fe", "3g", 0.745, 0, 0.5], ["P", "1a", 0, 0, 0], ["P", "2d", "1/3", "2/3", 0.5]]}}, "measured": ["Measured at 295 K: a = 5.868 Å and c = 3.458 Å (Fujii et al., Journal of the Physical Society of Japan, 1979; COD 9012615). The relaxed volume is 4.6% smaller. In the measured cell, the relaxed fractional coordinates put every atom within 0.04 Å of its measured place."], "notes_on_the_results": {"notes": ["Relaxed Fe₂P: space group P-62m, 9 atoms in the primitive cell, 10.93 Å³ per atom, 7.22 g/cm³", "Neighbours: Fe1 has 5 P (1 at 2.36 and 4 at 2.44 Å) and 6 Fe (2 at 2.57 and 4 at 2.68 Å). Fe2 has 4 P (2 at 2.17 and 2 at 2.26 Å) and 8 Fe (2 at 2.56, 2 at 2.57 and 4 at 2.68 Å) [FeP₄ tetrahedron, angles 98 to 115°]. P1 has 9 Fe (6 at 2.26 and 3 at 2.36 Å) [PFe₉ tricapped trigonal prism]. P2 has 9 Fe (3 at 2.17 and 6 at 2.44 Å) [PFe₉ tricapped trigonal prism].", "Elemental Fe couldn't be calculated in optB86b-vdW, so there is no formation energy.", "Magnetism: undecided, since the lowest states are too close to rank with confidence. One has opposed spins and no net moment, and the results here are for another, which is ferromagnetic, with a net moment of 2.92 μB per formula unit (μ₀M = 1.037 T). The moments within atomic spheres, whose radii are about 0.4 of each atom's shortest bond and so grow with it, are Fe1 2.15, Fe2 0.81, P1 −0.04, P2 −0.05 μB.", "This is the lowest state found from 16 collinear starts. On the structure relaxed from parallel spins, rougher runs with fewer k-points give the states these energies in meV per Fe, by the share of pairs that are opposed: parallel, 0; none of Fe1–Fe1 at 3.02 Å and all at 3.42 Å (2.0 μB on only half of the Fe), +18.4; none of Fe2–Fe2 at 2.56 Å, none of Fe1–Fe2 at 2.57 Å, 2/3 at 2.68 Å, 2/3 of Fe1–Fe1 at 3.02 Å and none at 3.42 Å, +38. With each relaxed and with the full k-points, the best other state lies 3.1 meV per Fe higher. The list leaves out further states, from +54 up.", "Band gap (optB86b-vdW): none, so it is a metal. The density of states at the Fermi level, averaged over about 0.1 eV, is 1.07 per eV per atom. Its spin polarisation is 65%, in favour of the minority spin."]}, "run_times": {"this_calculation": ["VASP, optB86b-vdW single point, 13 runs (9 atoms): from 62 s (96 k-points, spin-polarised, light settings) to 61 min (243 k-points, spin-polarised, light settings) on 16 vCPUs, summing to 2.0 h.", "VASP, optB86b-vdW single point, 8 runs (18 atoms, spin-polarised): from 4.0 min (294 k-points) to 19 min (180 k-points, light settings) on 32 vCPUs, summing to 71 min.", "The learned potential PET-OMat, finite-difference Hessian to precondition DFT's relaxation, 2 runs: 12 s (18 atoms) and 16 s (9 atoms) on 4 vCPUs.", "VASP, optB86b-vdW relaxation (9 atoms, 243 k-points, spin-polarised, 4 steps): 7.1 min on 16 vCPUs (AMD EPYC).", "VASP, optB86b-vdW relaxation (18 atoms, 5×5×5 k-mesh, spin-polarised, 6 steps): 14 min on 32 vCPUs (AMD EPYC).", "VASP, optB86b-vdW single point with band energies (9 atoms, 588 k-points, bands at 116 k-points, spin-polarised): 5.2 min on 16 vCPUs (AMD EPYC).", "Together these used 80 vCPU-hours."]}}